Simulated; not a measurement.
{"formula": "SrLa4Te5", "space_group": "I4/mmm", "property": "plasma frequency and Fermi velocity", "method": {"name": "r²SCAN+rVV10", "program": "The DFT code and BoltzTraP2 26.3.1", "known_error": "In our tests on 28 metals, its plasma frequencies missed the measured ones by 13% in the median and were mostly too high, most of all in the magnets Fe and FeSn, at 1.7 and 2.6 times the measured."}, "notes": ["BoltzTraP2 interpolated the bands from 1003 irreducible k-points. The sums over the Fermi surface are at 300 K, without spin–orbit coupling. The plasma frequency is Drude's, unscreened. All electrons are taken to have one mean free path λ, which isn't calculated. Correlations that make electrons heavier are left out."], "structure": {"cell": {"a": 4.585, "c": 32.529}, "sites": [["Sr", "2a", 0, 0, 0], ["La", "4e", 0, 0, 0.2004], ["La", "4e", 0, 0, 0.3984], ["Te", "2b", 0, 0, 0.5], ["Te", "4e", 0, 0, 0.1003], ["Te", "4e", 0, 0, 0.2996]], "relaxed_in": "r²SCAN+rVV10", "starting_structure": "a calculated one from the Alexandria database"}, "values": {"plasma_frequency_eV": 4.11, "rms_fermi_velocity_1e5_m_per_s": 6.17, "resistivity_times_mean_free_path_1e-16_ohm_m2": 18.8, "lowest_plasma_frequency_eV": 3.24, "highest_plasma_frequency_eV": 4.48, "resistivity_times_mean_free_path_along_best_axis_1e-16_ohm_m2": 15.9, "resistivity_times_mean_free_path_along_worst_axis_1e-16_ohm_m2": 29.4}, "ground_state": {"method": "r²SCAN+rVV10", "program": "dft", "energy_above_hull_meV_per_atom": 15, "magnetic_order": "none"}, "notes_on_the_results": {"notes": ["The plasma frequency is 4.48 eV in the ab plane and 3.24 along c, with a root mean square of 4.11. On their own k-mesh, these sums have 0.58 states per eV and atom at the Fermi level.", "The resistivity times λ is 15.9 × 10⁻¹⁶ Ω m² in the ab plane and 29.4 along c, with a harmonic mean of 18.8."]}, "run_times": {"this_property": ["r²SCAN+rVV10 single point with band energies, 9 runs (10 atoms, 144 k-points): from 10 s (bands at 30 k-points) to 69 s (bands at 1,003 k-points) on 16 vCPUs (AMD EPYC), summing to 5.5 min.", "BoltzTraP2, band interpolation and Boltzmann transport, 5 runs (10 atoms): from 3 s (6 bands, 30 irreducible k-points) to 11 s (6 bands, 1,003 irreducible k-points) on 4 vCPUs (AMD EPYC), summing to 30 s.", "Together these used 90 vCPU-minutes."]}}